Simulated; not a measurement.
{"formula": "LiGaO2", "space_group": "Pna2_1", "property": "surface energy and band edges", "of": {"face": "(1 1 0)", "termination": "LiO, with Li at 0.67 Å beneath it as cut"}, "method": {"name": "r²SCAN on a slab, with HSE06 for the band edges that are marked so", "program": "our DFT code", "known_error": "In our tests on ten faces, ionisation energies were on average 0.4 eV off in HSE06 and 0.8 in r²SCAN, and up to 1.1 and 1.7 too low (MgO), and seven faces' affinities 0.3 and 0.4 eV off on average, and up to 0.9 and 1.2; the surface energy is untested."}, "notes": ["The band edges are the crystal's own, and leave out the face's states in the gap.", "The cut breaks 14.4 Li–O (1.98 Å) and 4.8 Ga–O (1.84 Å) bonds per nm², for the two new faces together.", "The slab is bare and stoichiometric. A learned potential (PET-OMat) chose its cut and starting positions, from which r²SCAN relaxed it, with its middle held. A reconstruction may have been missed.", "The remaining notes are on the crystal's structure and ground state.", "The gap in r²SCAN is typically 20 to 30% too narrow, by our tests."], "caution": "Some of these results are doubtful; see the notes after them.", "structure": {"cell": {"a": 5.395, "b": 6.351, "c": 5.008}, "sites": [["Li", "4a", 0.0821, 0.1244, 0], ["Ga", "4a", 0.0827, 0.6261, -0.0043], ["O", "4a", 0.0699, 0.6133, 0.6259], ["O", "4a", 0.0912, 0.1375, 0.6052]], "relaxed_in": "r²SCAN", "starting_structure": "a measured one from the Crystallography Open Database", "slab": {"atoms": 80, "thickness_A": 20.6, "surface_cell": {"a": 5.01, "b": 8.33, "gamma": 90.0}}}, "values": {"surface_energy_J_per_m2": 1.69, "ionisation_energy_eV": 7.21, "electron_affinity_eV": 3.24, "ionisation_energy_hse06_eV": 8.02, "electron_affinity_hse06_eV": 2.92, "gap_at_face_eV": 1.94, "filled_surface_states_above_valence_top_eV": 1.78, "empty_surface_states_below_conduction_bottom_eV": 0.25, "tensile_surface_stress_averaged_over_directions_N_per_m": -0.5, "outer_atoms_move_out_from_slab_middle_A": {"O": 0.09, "Li": 0.08}}, "ground_state": {"method": "r²SCAN", "program": "our DFT code", "energy_above_hull_meV_per_atom": 0, "magnetic_order": "none"}, "notes_on_the_results": {"notes": ["Another cut of this face, which the learned potential puts about as low or lower, wasn't calculated to the end or failed a check.", "The remaining notes are on the crystal's structure and ground state.", "Only estimates put some other structures of this formula higher, so one may still be lower. They rest partly on a stored DFT result in ABINIT's r²SCAN, shifted by a fit to the scale of our DFT code's r²SCAN, and partly on a structure that a learned potential relaxed, and DFT didn't."]}, "run_times": {"this_property": ["The learned potential PET-OMat, first guess at the structure, which DFT may not use (16 atoms): 9 s on 4 vCPUs (AMD EPYC).", "The learned potential PET-OMat, screening and relaxations of candidate slabs, 4 runs (at most 128 atoms): from 47 s (1 face) to 10 min (13 faces) on 16 vCPUs (AMD EPYC), summing to 16 min.", "Our DFT code, r²SCAN relaxation in a fixed cell, 2 runs (32 atoms, 12 k-points, cell with vacuum): 31 s (4 steps) and 31 s (5 steps) on 4 vCPUs (AMD EPYC).", "Our DFT code, r²SCAN single point, 5 runs: from 7 s (16 atoms, 4×4×4 k-mesh) to 44 s (32 atoms, 16 k-points, cell with vacuum) on 4 vCPUs, summing to 97 s.", "Our DFT code, r²SCAN single point (32 atoms, 672 k-points): 6 s on one H100 GPU.", "Our DFT code, r²SCAN relaxation in a fixed cell, 6 runs (cell with vacuum): from 13 s (32 atoms, 12 k-points, 5 steps) to 34 s (80 atoms, 8 k-points, 5 steps) on 16 vCPUs (AMD EPYC), summing to 2.1 min.", "Our DFT code, r²SCAN single point, 12 runs: from 14 s (48 atoms, 12 k-points, cell with vacuum) to 9.3 min (160 atoms, 42 k-points, cell with vacuum) on 16 vCPUs (AMD EPYC), summing to 18 min.", "Our DFT code, r²SCAN single point, 7 runs: from 10 s (16 atoms, 72 k-points) to 38 s (32 atoms, 16 k-points, cell with vacuum) on 4 vCPUs, summing to 2.7 min.", "Our DFT code, r²SCAN single point with band energies, 4 runs (cell with vacuum): from 31 s (48 atoms, 16 k-points, bands at 28 k-points) to 78 s (80 atoms, 12 k-points, bands at 22 k-points) on 16 vCPUs (AMD EPYC), summing to 3.1 min.", "Our DFT code, r²SCAN single point with band energies, 2 runs (16 atoms, bands at 1 k-point): 7 s (36 k-points) and 8 s (54 k-points) on 4 vCPUs.", "Our DFT code, HSE06 single point with band energies (16 atoms, 36 k-points, bands at 1 k-point): 15 s on 16 vCPUs (AMD EPYC).", "Our DFT code, HSE06 single point, 4 runs (cell with vacuum): from 25 s (32 atoms, 6 k-points) to 56 s (48 atoms, 6 k-points) on 16 vCPUs (AMD EPYC), summing to 2.4 min.", "Together these used 12 vCPU-hours and 6 s of an H100.", "These runs were for 8 cuts of its faces together."]}}